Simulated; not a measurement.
{"formula": "Fe2CoSn", "space_group": "F-43m", "property": "magnetic moments under pressure", "method": {"name": "r²SCAN, from cells of slightly less and more volume with the shape and atoms relaxed, at 0 K", "program": "dft", "known_error": "In our tests of r²SCAN on three strongly magnetic metals, the net moment's fall with pressure was within 12% of the measured one in two of them, but three times too small in YFe₂, and in 29 crystals whose d ln m/d ln V was 1 or more, another meta-GGA found no magnetic order in half, and typically differed by a factor of two in the rest."}, "notes": ["The values leave out spin–orbit coupling.", "The remaining notes are on the crystal's structure and ground state.", "r²SCAN puts the magnetic metals Cr, Fe and Co too low in energy beside many of their compounds, so one that has been made can seem unstable, most of all where that element is among its competing phases. r²SCAN puts grey tin, the reference for Sn, about 0.1 eV per atom too far below white tin, the metal (against the real difference in Mehl et al., arXiv:2010.07168). So a metal's formation energy can be about 0.1 eV too high for each Sn atom, as our fit to measured intermetallics also finds, with a wide scatter. That changes its energy above the hull only where elemental Sn is a competing phase.", "r²SCAN can give a metal moments that are too large, or that the real one lacks, and can choose the wrong order."], "values": {"log_moment_slope_with_log_volume": 0.78, "hydrostatic_bulk_modulus_GPa": 158}, "structure": {"cell": {"a": 5.972}, "sites": [["Fe", "4a", 0, 0, 0], ["Fe", "4c", 0.25, 0.25, 0.25], ["Co", "4b", 0.5, 0.5, 0.5], ["Sn", "4d", 0.75, 0.75, 0.75]], "relaxed_in": "r²SCAN", "starting_structure": "a calculated one from the Open Quantum Materials Database"}, "ground_state": {"method": "r²SCAN", "program": "dft", "energy_above_hull_meV_per_atom": 194, "magnetic_order": "ferromagnetic"}, "notes_on_the_results": {"notes": ["With 2% less and more volume (steps of 0.02 in ln V), and the shape and atoms relaxed, in the same magnetic order, the pressure changes by +3.37 and −2.96 GPa, which is a bulk modulus of 158 GPa.", "The integral of the spin density's size, which is 1.82 μB per atom, changes by −1.47% when squeezed and by +1.66% when stretched, so d ln m/d ln V is 0.78. The net moment changes by −0.085 and +0.103 μB per formula unit."]}, "run_times": {"this_property": ["r²SCAN relaxation in a fixed cell, 3 runs (4 atoms, 16×16×16 k-mesh, spin-polarised, 1 step): 12 to 15 s each on 16 vCPUs (Intel Xeon), summing to 41 s."]}}